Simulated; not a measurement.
{"formula": "RbKNbBr6", "space_group": "P-31c", "property": "relaxed structure and formation energy", "method": {"name": "r²SCAN+rVV10", "program": "dft"}, "notes": ["A learned potential took the relaxation's first steps, and DFT finished it. No distortion of lower symmetry was looked for, except any that an order of spins or orbitals brings, so the crystal may be unstable against one.", "The hull is built from a list of measured and predicted phases of these elements, in the same method. Most of those were relaxed by a learned potential and then loosely by DFT, which in a few left the potential's cell as it was.", "In our tests the cohesive energies of 22 transition metals missed by 0.4 eV per atom on average, and a compound carries its elements' errors in proportion.", "The formation energy is relative to bcc Rb, bcc K, bcc Nb and solid Br₂.", "Our list of phases has no other structure of this formula, so none was compared.", "Without a U, the gap in r²SCAN+rVV10 of a compound with moments on an open d shell can be several times too narrow.", "r²SCAN+rVV10 can choose the wrong magnetic order, or give one to a crystal that really has none."], "caution": "Some of these results are doubtful; see the notes after them.", "values": {"formation_energy_eV_per_atom": -1.434, "energy_above_hull_meV_per_atom": 79, "cohesive_energy_eV_per_atom": 3.37, "band_gap_eV": 0.42, "gap_is_direct": false, "least_direct_gap_eV": 0.43, "density_g_per_cm3": 3.45, "volume_Å3_per_atom": 37.23, "magnetic_order": "ferromagnetic", "kind_of_order_is_decided_in_this_method": false, "net_moment_μB_per_formula_unit": 1.0, "dimensions_of_bonding": 3, "is_polar": false, "nearest_neighbours_Å": {"Nb–Br": 2.58, "K–Br": 3.26, "Rb–Br": 3.37}, "neighbours": {"Rb": "6 Br at 3.37 Å [RbBr₆ octahedron, angles 81 to 99°]", "K": "6 Br at 3.26 Å", "Nb": "6 Br at 2.58 Å [NbBr₆ octahedron]", "Br": "1 Nb at 2.58 Å, 1 K at 3.26 Å and 1 Rb at 3.37 Å"}, "lowest_mixture_of_other_formulas": [{"formula": "K2NbBr6", "space_group": "P4/mnc", "share_of_atoms": 0.5, "formation_energy_eV_per_atom": -1.494, "structure_is_by_analogy": true}, {"formula": "Rb2NbBr6", "space_group": "I4/mmm", "share_of_atoms": 0.5, "formation_energy_eV_per_atom": -1.533, "structure_is_by_analogy": true}], "energy_above_that_mixture_meV_per_atom": 79}, "structure": {"cell": {"a": 7.875, "c": 12.477}, "sites": [["Rb", "2b", 0, 0, 0], ["K", "2c", "1/3", "2/3", 0.25], ["Nb", "2d", "2/3", "1/3", 0.25], ["Br", "12i", 0.0637, 0.4033, 0.6293]], "relaxed_in": "r²SCAN+rVV10", "before_relaxation": {"source": "a calculated one from the Alexandria database", "space_group": "P-31c", "cell": {"a": 7.987, "c": 13.433}, "sites": [["Rb", "2b", 0, 0, 0], ["K", "2c", "1/3", "2/3", 0.25], ["Nb", "2d", "2/3", "1/3", 0.25], ["Br", "12i", 0.0662, 0.4036, 0.6371]]}}, "notes_on_the_results": {"notes": ["The magnetic order is undecided, since the lowest states are too close to rank with confidence. The spins lie 7.7 Å or more apart and hardly couple, so they would be paramagnetic at all but the lowest temperatures.", "A distortion to a lower symmetry strains the crystal by up to 0.2% and shifts atoms by up to 0.04 Å, which is averaged out in the structure that is given.", "The band gap is indirect, from M to Γ. Both edges of the gap belong to the majority spin. The least direct gap within one spin lies at Γ."], "on_the_method": {"known_error": "On compounds with a large volume per atom in our tests, it missed measured formation enthalpies by 0.06 eV per atom and volumes by 1.7% on average. Its competing phases and elements may have used any of our builds. Put on one zero, their energies agreed within 0.13 meV per atom in nine of ten, but about one magnetic run in fifty ended in another state."}}, "run_times": {"relaxation_and_ground_state": ["The learned potential PET-MAD, first guess at the structure, which DFT may not use (18 atoms): 17 s on 4 vCPUs (Intel Xeon).", "r²SCAN+rVV10 single point (18 atoms, 18 k-points, spin-polarised): 1.7 min on 4 vCPUs (Intel Xeon).", "r²SCAN+rVV10 single point, 8 runs (spin-polarised, light settings): from 16 s to 60 s (both of those: 18 atoms, 48 k-points) on 16 vCPUs, summing to 4.0 min.", "r²SCAN+rVV10 relaxation, 2 runs (18 atoms, spin-polarised): 3.2 min (196 k-points, 2 steps) and 5.1 min (75 k-points, 8 steps) on 16 vCPUs (Intel Xeon).", "r²SCAN+rVV10 single point (18 atoms, 48 k-points, light settings): 26 s on 4 vCPUs (Intel Xeon).", "r²SCAN+rVV10 single point, 15 runs (spin-polarised): from 13 s (18 atoms, 60 k-points) to 86 s (36 atoms, 36 k-points) on 16 vCPUs, summing to 6.1 min.", "r²SCAN+rVV10 relaxation, 5 runs (spin-polarised): from 21 s (18 atoms, 30 k-points, 8 steps) to 2.2 min (36 atoms, 36 k-points, 2 steps) on 16 vCPUs, summing to 7.3 min.", "r²SCAN+rVV10 single point with band energies, 2 runs (18 atoms, 60 k-points, spin-polarised): 29 s (bands at 10 k-points) and 63 s (bands at 76 k-points) on 16 vCPUs (Intel Xeon).", "Together these used 7.4 vCPU-hours."]}}